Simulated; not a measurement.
{"formula": "Mg4In5Sn2", "space_group": "P2/m", "property": "optical response and colour of a metal", "method": {"name": "r²SCAN", "program": "dft", "known_error": "In our tests on 21 metals, its reflectance near 633 nm missed the measured one by 4 percentage points in the median, but by 19 to 28 in copper, TiN and AuAl₂, and in an earlier test by 38 in VN."}, "notes": ["The spectrum is that of independent particles, without local fields or spin–orbit coupling. The free electrons' damping isn't calculated, but taken as 0.1 eV. The transitions between bands are smeared by 0.1 eV, and their lifetimes, which would smooth peaks and dips, are left out.", "A reflectance is a flat surface's at normal incidence, and the colour is that of its mirror reflection in daylight. They and ε are means over polarisations. The film is free-standing and has that mean ε, and the sunlight is AM1.5G. The sphere is far smaller than the wavelength, and a value for a range is a mean over photon energy. The dip is the lowest clear local minimum from 390 to 750 nm, and its place is only rough.", "The lowest plasmon is taken as the first energy at which ε₁ rises through zero with an ε₂ under 2, or under 5 if that zero is sharp. The strongest peak of energy loss can lie far higher. Over 8 eV ε₁ often grazes zero, so the plasmon can be many eV wide, and another zero could have counted. Its energy hasn't been tested against measurement."], "values": {"unscreened_plasma_energy_of_free_electrons_eV": 6.68, "least_unscreened_plasma_energy_over_polarisations_eV": 6.17, "polarisation_of_plasmon_and_onset": "in the direction in which the crystal conducts best", "lowest_plasmon_eV": 11.91, "interband_onset_eV": null, "reflectance_percent": {"450 nm": 76, "550 nm": 83, "633 nm": 86, "650 nm": 86}, "permittivity_at_633_nm": {"ε1": -31, "ε2": 17}, "dip_in_reflectance": {"wavelength_nm": 450, "reflectance_percent": 76}, "interband_ε2": {"0.5 eV": 201, "0.75 eV": 108, "1 eV": 64, "1.25 eV": 44, "1.5 eV": 30, "2 eV": 16, "3 eV": 10, "5 eV": 1.8}, "plasmonic_quality_−ε1/ε2_at_633_nm": 1.8, "colour_CIELAB": {"L*": 93, "a*": 0, "b*": 5, "C*": 5}, "sunlight_absorbed_by_an_opaque_piece_percent": 15, "daylight_through_a_10_nm_film_percent": 19, "width_of_hyperbolic_range_eV": 0.0, "absorption_of_a_small_sphere_in_water_um2_per_um3": {"400 to 700 nm": 8.4, "700 to 1350 nm": 1.3}, "mean_interband_ε2_from_800_to_2500_nm": 80}, "structure": {"cell": {"a": 7.908, "b": 3.199, "c": 10.519, "beta": 94.39}, "sites": [["Mg", "2m", 0.2634, 0, 0.8478], ["Mg", "2m", 0.3943, 0, 0.3555], ["In", "1b", 0, 0.5, 0], ["In", "2n", 0.0631, 0.5, 0.2999], ["In", "2n", 0.3806, 0.5, 0.1065], ["Sn", "2n", 0.2777, 0.5, 0.5876]], "relaxed_in": "r²SCAN", "starting_structure": "a calculated one from the Alexandria database"}, "ground_state": {"method": "r²SCAN", "program": "dft", "energy_above_hull_meV_per_atom": 64, "magnetic_order": "none"}, "notes_on_the_results": {"notes": ["The free electrons' plasma energy is 6.68 eV (7.5 along b, 6.3 at 41° from c and 6.2 at 45° from a). The plasmon is given for light polarised in the direction in which the crystal conducts best. With the transitions between bands, the lowest plasmon lies at 11.91 eV, where that polarisation's ε₁ rises through zero and ε₂, with the free electrons' part, is 0.13.", "For light polarised in the direction in which the crystal conducts best, the ε₂ of the transitions between bands is already over 1 at 0.3 eV, the lowest energy that is looked at, so no onset is given. A clear window, in which it stays under 1 just above the plasmon, is looked for only where the plasmon lies under 5 eV.", "At 633 nm, depending on the polarisation, the reflectance runs from 81 to 90%, a contrast of 9 points.", "The absorption of a small sphere of it in water has no strong, clear peak between 0.5 and 5 eV, but rises to 96 μm² per μm³ by 5 eV. The sphere's plasmon needs ε₁ near −3.5 and a small ε₂."]}, "run_times": {"this_property": ["r²SCAN single point with independent-particle optics (11 atoms, 216 k-points, 108-point k-mesh for the optics, 143 bands, k·p interpolation between the k-points): 48 s on 16 vCPUs (AMD EPYC)."]}}